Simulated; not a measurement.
{"formula": "Tl3LaPu2S6", "space_group": "C2/m", "property": "altermagnetism and spin splitting", "method": {"name": "r²SCAN+rVV10", "program": "dft", "known_error": "Its classing of a given order agreed with a second analysis for all 137 antiferromagnets in our tests, so it is as sure as the calculated order and structure."}, "notes": ["The values leave out spin–orbit coupling.", "The remaining notes are on the crystal's structure and ground state.", "A partly filled 5f shell has several states in r²SCAN, and a calculation can end in one that is up to 0.1 eV per atom above the lowest, with another gap and another ranking of the magnetic orders.", "The moments on plutonium are the spins alone, without the orbital moment, which opposes the spin and is usually as large or larger. The real moments on plutonium, and their order, may be quite different, or they may vanish. With five 5f electrons plutonium's real moment is about 1 μB at most, and with six it is zero, so a larger spin here doesn't mean a larger real moment.", "r²SCAN puts the filled 5f levels of plutonium too high and the empty ones too low, so the real gap may be much wider than r²SCAN's. The ground state leaves out spin–orbit coupling, which may narrow or close its gap.", "r²SCAN+rVV10 can choose the wrong magnetic order, or give one to a crystal that really has none."], "structure": {"cell": {"a": 7.212, "b": 12.459, "c": 7.739, "beta": 108.01}, "sites": [["Tl", "2a", 0, 0, 0], ["Tl", "4g", 0, 0.3343, 0], ["La", "2d", 0, 0.5, 0.5], ["Pu", "4h", 0, 0.1667, 0.5], ["S", "4i", 0.2255, 0, 0.702], ["S", "8j", 0.2394, 0.3289, 0.705]], "relaxed_in": "r²SCAN+rVV10", "starting_structure": "a calculated one from the Alexandria database"}, "values": {"is_altermagnet": false, "largest_spin_moment_within_a_sphere_μB": 4.71}, "ground_state": {"method": "r²SCAN+rVV10", "program": "dft", "energy_above_hull_meV_per_atom": 4, "magnetic_order": "antiferromagnetic"}, "notes_on_the_results": {"notes": ["In the calculated order, spins are opposed in 2/3 of the Pu–Pu pairs at 4.16 Å. The real crystal's pattern can be another.", "It isn't an altermagnet, since a translation takes one spin's atoms to the other's, which makes the two spins' bands the same at every k-point. None of the orders that were searched is one."]}}